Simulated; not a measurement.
{"formula": "Cs2Sc2HfSe6", "space_group": "C2/m", "property": "band gap", "method": {"name": "HSE06, without phonons or spin–orbit coupling, but for the values that name the coupling", "program": "dft", "known_error": "In our tests on 150 semiconductors to which it gave 1 to 4 eV, HSE06 missed the measured gap by 0.3 eV on average, and was up to about 1 eV too narrow in ionic ones."}, "notes": ["HSE06's band edges were sought on its k-mesh, at points where the ground state's bands lie at or near their edges, and where its own levels pointed to a narrower gap. So a place that symmetry doesn't fix is usually taken from those bands, and is only rough.", "The change that spin–orbit coupling makes to the gap is from HSE06 made self-consistent with it.", "In our tests on 16 gaps under 4 eV, HSE06 with the coupling was 0.2 eV narrower than measured on average, and it can be 1 eV narrower in an ionic crystal.", "Coordinates of k are in the reciprocal axes of the conventional cell."], "values": {"band_gap_eV": 2.0, "gap_type": "indirect", "valence_top_at": "Γ", "conduction_bottom_at": "zone-boundary point k = (0, 1, 0)", "least_direct_gap_eV": 2.79, "least_direct_gap_at": "near k = (0, 0.89, 0)", "band_gap_with_spin_orbit_eV": 1.83, "least_direct_gap_with_spin_orbit_eV": 2.63}, "structure": {"cell": {"a": 6.748, "b": 11.689, "c": 8.758, "beta": 105.15}, "sites": [["Cs", "4g", 0, 0.1675, 0], ["Sc", "4h", 0, 0.3327, 0.5], ["Hf", "2c", 0, 0, 0.5], ["Se", "4i", 0.2707, 0, 0.3226], ["Se", "8j", 0.2262, 0.1633, 0.678]], "relaxed_in": "r²SCAN+rVV10", "starting_structure": "a calculated one from the Alexandria database"}, "ground_state": {"method": "r²SCAN+rVV10", "program": "dft", "energy_above_hull_meV_per_atom": 0, "band_gap_eV": 1.49, "band_gap_with_spin_orbit_eV": 1.34, "magnetic_order": "none"}, "run_times": {"this_property": ["HSE06 single point with band energies, 2 runs (11 atoms): 17 s (12 k-points, bands at 1 k-point) and 46 s (45 k-points, bands at 7 k-points) on 16 vCPUs (Intel Xeon).", "HSE06+SOC single point with band energies (11 atoms, 12 k-points, bands at 1 k-point): 53 s on 32 vCPUs (Intel Xeon).", "Together these used 45 vCPU-minutes."]}}